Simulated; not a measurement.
{"formula": "Cs3As2Br9", "space_group": "P-3m1", "property": "orbital make-up of the electronic states", "method": {"name": "r²SCAN+rVV10, with Löwdin's projections of the states", "program": "our DFT code", "known_error": "In our tests on 61 crystals, our DFT code and VASP agreed within 0.05 eV on a centre and 1 point on a share nine times in ten, but another choice of orbitals often changes a share by 10 to 60% of itself, and typically moves a centre by 0.1 eV, or by 0.3 for an early metal's d and 0.7 for a metal's p."}, "notes": ["Our DFT code projects the states on free atoms' orbitals, made orthogonal by Löwdin's method, and our own script averages over energy, so counts and shares are approximate.", "A shell's centre is the mean energy of the middle 80% of its filled states, over all its element's atoms, and its marks are the means around their 10% and 90% points. Its count includes its share of the bonds, so a formally empty shell has one too.", "Energies are from the valence-band top, and states are counted down to −17 eV. A shell may have gaps between its marks, so its centre is a mean and needn't be a level. Weight in a distant band can pull a mark far out, and the centre too.", "The shares of the highest filled and the lowest empty state are means over any states that are degenerate with them. Those within 0.3 eV can differ, since a flatter band nearby can outweigh that state.", "The rest of the states lies in shells that aren't named, such as most elements' outer s, or in no orbital, as between the atoms. Most metals' empty p shells aren't projected on, so their neighbours' counts and shares take in part of that weight.", "The empty d shell of Cs isn't projected on, so the other atoms' shares take in part of that weight.", "These states are calculated without spin–orbit coupling, which would split Br 4p and Cs 5p.", "The remaining notes are on the crystal's structure and ground state.", "The gap of a halide in r²SCAN+rVV10 is typically 25 to 35% too narrow, by our tests."], "values": {"filled_shells": {"Cs 5p": {"electrons_per_atom": 6.0, "centre_eV": -7.06, "lower_mark_eV": -7.1, "upper_mark_eV": -7.0}, "As 4s": {"electrons_per_atom": 1.9, "centre_eV": -9.74, "lower_mark_eV": -15.1, "upper_mark_eV": -1.0}, "As 4p": {"electrons_per_atom": 2.4, "centre_eV": null, "lower_mark_eV": null, "upper_mark_eV": -2.8}, "Br 4p": {"electrons_per_atom": 5.4, "centre_eV": -1.85, "lower_mark_eV": -4.1, "upper_mark_eV": -0.8}}, "shares_within_0.3_eV_of_the_valence_band_top_percent": {"Br 4p": 78, "As 4s": 19, "As 4p": 2, "the rest": 1}, "shares_within_0.3_eV_of_the_conduction_band_bottom_percent": {"As 4p": 59, "Br 4p": 29, "As 4s": 1, "the rest": 10}, "shares_of_the_highest_filled_state_percent": {"Br 4p": 78, "As 4s": 22, "the rest": 1}, "shares_of_the_lowest_empty_state_percent": {"As 4p": 58, "Br 4p": 28, "As 4s": 3, "the rest": 11}}, "structure": {"cell": {"a": 7.634, "c": 9.359}, "sites": [["Cs", "1a", 0, 0, 0], ["Cs", "2d", "1/3", "2/3", 0.3245], ["As", "2d", "1/3", "2/3", 0.8114], ["Br", "3e", 0.5, 0, 0], ["Br", "6i", 0.1735, 0.8265, 0.6674]], "relaxed_in": "r²SCAN+rVV10", "starting_structure": "a calculated one, made by putting other elements into a structure from the Materials Project or the Crystallography Open Database and relaxing it with the learned potential PET-OMat"}, "ground_state": {"method": "r²SCAN+rVV10", "program": "our DFT code", "energy_above_hull_meV_per_atom": 0, "magnetic_order": "none"}, "notes_on_the_results": {"notes": ["Part of As 4p lies far down, among the s bands, which pull its lower mark down to −12.6 eV, and can pull its centre too, which comes out at −4.72 eV, so neither is given as a value.", "The highest energy at which Cs 5p holds most of the states is −6.92 eV, and the next band begins 2.20 eV above that."]}, "run_times": {"this_property": ["Our DFT code, r²SCAN+rVV10 single point with density of states (14 atoms, 48 k-points, 486-point k-mesh for the density of states): 28 s on 16 vCPUs (Intel Xeon)."]}}